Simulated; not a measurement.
{"formula": "RbLa2Br6", "space_group": "C2/m", "property": "relaxed structure and formation energy", "method": {"name": "r²SCAN+rVV10", "program": "dft"}, "notes": ["A learned potential took the relaxation's first steps, and DFT finished it. No distortion of lower symmetry was looked for, except any that an order of spins or orbitals brings, so the crystal may be unstable against one.", "The hull is built from a list of measured and predicted phases of these elements, in the same method. Most of those were relaxed by a learned potential and then loosely by DFT, which in a few left the potential's cell as it was.", "A label such as Br1 counts that element's sites, in the structure's order.", "The formation energy is relative to bcc Rb, double hcp La and solid Br₂.", "Our list of phases has no other structure of this formula, so none was compared.", "Its gap is called direct or indirect in the zone of the magnetic cell, which is twice as large as the crystal's primitive cell and folds its bands.", "r²SCAN+rVV10 can choose the wrong magnetic order, or give one to a crystal that really has none."], "caution": "Some of these results are doubtful; see the notes after them.", "values": {"formation_energy_eV_per_atom": -2.139, "energy_above_hull_meV_per_atom": 43, "cohesive_energy_eV_per_atom": 4.16, "band_gap_eV": 0.48, "gap_is_direct": false, "least_direct_gap_eV": 0.69, "density_g_per_cm3": 4.71, "volume_Å3_per_atom": 33.0, "magnetic_order": "antiferromagnetic", "kind_of_order_is_decided_in_this_method": true, "net_moment_μB_per_formula_unit": 0.0, "dimensions_of_bonding": 3, "is_polar": false, "nearest_neighbours_Å": {"La–Br": 3.02, "Rb–Br": 3.43}, "neighbours": {"Rb": "10 Br (2 at 3.43, 4 at 3.59 and 4 at 3.81 Å)", "La": "8 Br at 3.02 to 3.23 Å and 2 La at 3.57 Å", "Br1": "4 La (2 at 3.20 and 2 at 3.23 Å) and 1 Rb at 3.43 Å", "Br2": "2 La at 3.02 and 3.03 Å (72° apart) and 2 Rb at 3.59 and 3.81 Å"}, "lowest_mixture_of_other_formulas": [{"formula": "La2Br5", "space_group": "P2_1/m", "share_of_atoms": 0.518, "formation_energy_eV_per_atom": -2.213, "structure_is_from": "the Materials Project"}, {"formula": "Rb2LaBr5", "space_group": "Pnma", "share_of_atoms": 0.444, "formation_energy_eV_per_atom": -2.195, "structure_is_from": "the Materials Project"}, {"formula": "LaBr", "space_group": "P6_3/mmc", "share_of_atoms": 0.037, "formation_energy_eV_per_atom": -1.605, "structure_is_by_analogy": true}], "energy_above_that_mixture_meV_per_atom": 43}, "structure": {"cell": {"a": 7.139, "b": 10.198, "c": 8.294, "beta": 100.42}, "sites": [["Rb", "2a", 0, 0, 0], ["La", "4h", 0, 0.2526, 0.5], ["Br", "4i", 0.2276, 0, 0.4009], ["Br", "8j", 0.1905, 0.317, 0.2128]], "relaxed_in": "r²SCAN+rVV10", "before_relaxation": {"source": "a calculated one from the Alexandria database", "space_group": "C2/m", "cell": {"a": 7.238, "b": 10.341, "c": 8.61, "beta": 99.32}, "sites": [["Rb", "2a", 0, 0, 0], ["La", "4h", 0, 0.2532, 0.5], ["Br", "4i", 0.2288, 0, 0.4039], ["Br", "8j", 0.1991, 0.3146, 0.2251]]}}, "notes_on_the_results": {"notes": ["Through its 8 Br, La shares faces with 2 La, edges with 2 La, and corners with 4 La. That count leaves out Rb.", "In its magnetic order, a distortion strains the crystal by up to 0.3% and shifts atoms by up to 0.03 Å, which is averaged out in the structure that is given. Before that averaging, La has 8 Br at 3.02 to 3.25 Å.", "In r²SCAN+rVV10, a gap as narrow as this crystal's is often half the real one, or less."], "on_the_method": {"known_error": "On compounds with a large volume per atom in our tests, it missed measured formation enthalpies by 0.06 eV per atom and volumes by 1.7% on average. Its competing phases and elements may have used any of our builds. Put on one zero, their energies agreed within 0.13 meV per atom in nine of ten, but about one magnetic run in fifty ended in another state."}}, "run_times": {"relaxation_and_ground_state": ["The learned potential PET-MAD, first guess at the structure, which DFT may not use (9 atoms): 11 s on 4 vCPUs (Intel Xeon).", "r²SCAN+rVV10 single point, 6 runs (9 atoms): from 12 s (96 k-points, light settings) to 18 s (30 k-points, spin-polarised) on 4 vCPUs (Intel Xeon), summing to 83 s.", "r²SCAN+rVV10 single point, 16 runs: from 9 s (9 atoms, 96 k-points, spin-polarised, light settings) to 55 s (18 atoms, 72 k-points, spin-polarised) on 16 vCPUs (Intel Xeon), summing to 5.0 min.", "r²SCAN+rVV10 relaxation, 3 runs: from 19 s (9 atoms, 320 k-points, 4 steps) to 42 s (18 atoms, 40 k-points, spin-polarised, 5 steps) on 16 vCPUs (Intel Xeon), summing to 82 s.", "r²SCAN+rVV10 single point with band energies, 3 runs (18 atoms, 72 k-points, spin-polarised): from 44 s (bands at 15 k-points) to 87 s (bands at 154 k-points) on 16 vCPUs (Intel Xeon), summing to 2.9 min.", "Together these used 2.6 vCPU-hours."]}}